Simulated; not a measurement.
{"formula": "Y6BiSb3Te2", "space_group": "C2/m", "property": "Bader charges", "method": {"name": "r²SCAN+rVV10, with Bader's analysis of the density", "program": "our DFT code", "known_error": "In our tests on over 100 crystals, our DFT code's and VASP's mean charges of an element differed by 0.01 e in the median, and by about 0.3 e at most, in perchlorates, where our DFT code's match a calculation with all the electrons."}, "notes": ["A Bader charge is not an oxidation state: in a salt it's usually smaller, and in an alloy it also counts how the atoms share the space.", "Our own script averages the atoms' charges, and gives any maximum of the density on a bond between two like atoms of a non-metal or metalloid to those atoms.", "Electrons between the atoms, as in an electride, count as an atom's unless the density has a maximum there.", "The values leave out spin–orbit coupling."], "values": {"mean_charges_e": {"Y": 1.71, "Bi": -1.73, "Sb": -1.85, "Te": -1.48}, "mean_basin_volumes_Å3": {"Y": 17.0, "Bi": 43.7, "Sb": 42.0, "Te": 41.8}}, "structure": {"cell": {"a": 19.089, "b": 4.376, "c": 8.754, "beta": 103.4}, "sites": [["Y", "4i", 0.1638, 0, 0.5893], ["Y", "4i", 0.1677, 0, 0.0761], ["Y", "4i", 0.4976, 0, 0.2525], ["Bi", "2a", 0, 0, 0], ["Sb", "2c", 0, 0, 0.5], ["Sb", "4i", 0.3324, 0, 0.1673], ["Te", "4i", 0.3326, 0, 0.6655]], "relaxed_in": "r²SCAN+rVV10", "starting_structure": "a calculated one from the Alexandria database"}, "ground_state": {"method": "r²SCAN+rVV10", "program": "our DFT code", "energy_above_hull_meV_per_atom": 2, "magnetic_order": "none"}, "run_times": {"this_property": ["Our DFT code, r²SCAN+rVV10 single point with Bader charges (12 atoms, 288 k-points): 23 s on 16 vCPUs (AMD EPYC)."]}}